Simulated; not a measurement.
{"formula": "Sc2CF2", "space_group": "P-3m1", "property": "point defect", "of": {"defect": "B on C's site"}, "method": {"name": "DD-RSH-CAM supercell at one k-point, with the atoms held where r²SCAN+rVV10 left them after a search in PBEsol, and corrected for its size", "program": "VASP 6.6.1, with our DFT code for the band gap and the permittivities, and pydefect 0.10.1 for the correction", "known_error": "Four deep acceptors' levels were 0.4 to 1.2 eV deeper than measured."}, "notes": ["Charges from +1 to −1 were calculated, in a supercell of 90 atoms whose images lie 9.9 Å apart. There, at one mean-value k-point, away from Γ, VASP relaxed nine defect structures with PBEsol, and then, with r²SCAN+rVV10, the best at each charge that the defect held. A relaxation stops, often at its first step in the second functional, once it is predicted to gain under 4 meV more in the first or 8 meV in the second, and that gain is counted. One that runs out of steps may have up to 50 meV left. The size correction (after Kumagai and Oba) uses a static permittivity of 10 to 31 by axis.", "Each charge's spin was chosen at a k-point that splits degenerate levels, and in PBEsol unless another came close there, so a higher one may be the true one. Only the nearest neighbours are listed, so longer bonds may be left out.", "In our tests on seven alkali halides, DD-RSH-CAM's gap was within 0.45 eV of the measured one in five, and 0.8 and 1.3 eV too wide in the two fluorides. So this gap may be too wide, and levels may lie nearer one edge or both than is given.", "The remaining notes are on the crystal's structure and ground state.", "The gap in r²SCAN+rVV10 is typically 20 to 30% too narrow, by our tests."], "caution": "Some of these results are doubtful; see the notes after them.", "values": {"host_band_gap_eV": 2.2, "stable_charges": [1, 0, -1], "transition_levels": [{"charges": "+1/0", "above_valence_band_eV": 0.89, "below_conduction_band_eV": 1.31}, {"charges": "0/-1", "above_valence_band_eV": 1.43, "below_conduction_band_eV": 0.77}]}, "structure": {"cell": {"a": 3.302, "c": 6.435}, "sites": [["Sc", "2d", "1/3", "2/3", 0.1954], ["C", "1a", 0, 0, 0], ["F", "2d", "1/3", "2/3", 0.6367]], "relaxed_in": "r²SCAN+rVV10", "starting_structure": "a calculated one from the Open Quantum Materials Database"}, "ground_state": {"method": "r²SCAN+rVV10", "program": "our DFT code", "energy_above_hull_meV_per_atom": 0, "magnetic_order": "none"}, "notes_on_the_results": {"notes": ["VASP then ran DD-RSH-CAM on three of the defect's structures and on the perfect cell, with the atoms held. Those are the states that were stable in r²SCAN or might become so, and the hybrid hasn't tested any other charge. The valence-band top is the perfect cell's highest level, moved by r²SCAN's step from its k-point to the true top, and the gap of 2.2 eV is DD-RSH-CAM's by our DFT code. DD-RSH-CAM's share of exact exchange falls from 100% at short range to 15% at long range, which is the inverse of the crystal's electronic permittivity, and is half way between at 0.3 Å.", "As the Fermi level rises through the gap, the defect's charge goes from +1 to 0, then −1. (+1/0) lies 0.89 eV above the valence-band top and 1.31 eV below the conduction-band bottom. (0/−1) lies 1.43 eV above the valence-band top and 0.77 eV below the conduction-band bottom.", "Counting from the valence-band top, the study from r²SCAN+rVV10's energies, in HSE06's gap of 1.9 eV, has (+1/0) at 0.53 eV; (0/−1) at 1.09 eV. That puts (+1/0) 1.32 eV and (0/−1) 0.76 eV below HSE06's conduction-band bottom.", "At a charge of −1, it has 6 Sc at 2.30 Å, where C had 6 Sc at 2.28 Å. At a charge of 0, with one unpaired electron and 34% of the atoms' spin on one B, it has 6 Sc at 2.35 Å, where C had 6 Sc at 2.28 Å. At a charge of +1, with two unpaired electrons and 35% of the atoms' spin on one B, it has 6 Sc at 2.40 Å, where C had 6 Sc at 2.28 Å.", "Not every starting structure settled in the search for a distortion that traps a hole at a charge of −1, so a lower state at a charge of 0 may have been missed."]}, "run_times": {"this_property": ["Our DFT code, r²SCAN DFPT permittivity and Born charges with their ground state (5 atoms, 288 k-points, further k-points of its own for the field's response): 26 s on 4 vCPUs (AMD EPYC).", "Our DFT code, RPA@r²SCAN dielectric matrix at one q-point with its ground state (5 atoms, 9 k-points, 545 empty bands, 150 eV screening cutoff): 4 s on 4 vCPUs (AMD EPYC).", "Our DFT code, DD-RSH-CAM single point (5 atoms, 288 k-points): 28 s on 16 vCPUs (Intel Xeon).", "Our DFT code, DD-RSH-CAM's screened stand-in single point with band energies (5 atoms, 288 k-points, bands at 1 k-point): 14 s on 16 vCPUs (AMD EPYC).", "Our DFT code, r²SCAN single point, 2 runs (5 atoms): 3 s (726 k-points) and 4 s (196 k-points) on 4 vCPUs (AMD EPYC).", "Our DFT code, r²SCAN single point with band energies, 2 runs (5 atoms, 196 k-points): 3 s (bands at 132 k-points) and 4 s (bands at 22 k-points) on 4 vCPUs (AMD EPYC).", "Our DFT code, HSE06 single point with band energies (5 atoms, 288 k-points, bands at 1 k-point): 20 s on 16 vCPUs (Intel Xeon).", "Our DFT code, r²SCAN single point with band energies (5 atoms, 375 k-points, bands at 4 k-points): 6 s on 4 vCPUs (Intel Xeon).", "Our DFT code, r²SCAN DFPT Γ-point phonons, permittivity and Born charges with their ground state (5 atoms, 288 k-points, further k-points of its own for the field's response): 47 s on 4 vCPUs (Intel Xeon).", "pydefect, finite-size charge corrections, 17 runs: 2 to 5 s each on 4 vCPUs, summing to 45 s.", "Its runs, timed or not, include those on the perfect crystal, and the semilocal search for the defect's structures."]}}